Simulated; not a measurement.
{"material": "amorphous SiO₂/largely crystalline HfO₂ with an oxide layer of Pb", "family": "dipole layers between amorphous silica and largely crystalline hafnia", "design": {"dopant": "Pb", "codopant": null, "share": 50}, "added_cations_1e14_per_cm2": {"Pb": 7.26}, "method": "Learned potentials made this structure. NEP89 quenched the two films, and PET-MAD relaxed them, and then, with every mass set to 25 u, melted the middle of the stack at 5000 K, held it at 3200 K for 4.5 ps, cooled it to 1400 K in 9 ps and then to 100 K, and relaxed it. r²SCAN at 500 eV (PAW, Γ point, dipole correction) then relaxed it for up to 12 steps, towards 0.12 eV/Å. Atoms tagged 0 stayed where the potentials put them, and those tagged 2 moved as one body. The undoped stacks' and crystalline oxides' values were calculated beforehand in the DFT code, with the same PAW files. A threshold shift is the vacuum step of a blank, which is the same stack with a layer of HfO₂, less this stack's.", "check_against_measurements": "This method missed its check: for six elements, differences between mean shifts were 0.32 V off, where 0.25 was allowed and predicting no change gives 0.44. That supports a large change's direction, and not its size. The other quantities are unchecked. No measured shift was compared for Pb.", "limits": "There is no silicon channel, gate metal or fixed charge, and the layer was put at the interface by hand. The potentials have no explicit long-range electrostatics. PET-MAD's energies favour large dipoles more than r²SCAN's do, so it probably exaggerates differences between layers. The slab's free faces can set its gap. The melt's height is fixed by an assumed volume for each oxide, which the added thickness mostly repeats.", "note": "This is one small glass. Its step scatters from glass to glass by 0.6 to 1.2 V, depending on the layer, so only the mean of many is a prediction. A state's shares are as the DFT code divides it among the atoms, and another division would give other shares.", "zero_of_the_shifts": "The blank only adds HfO₂ to HfO₂, which should shift nothing, yet its vacuum step lies 0.26 ± 0.05 V from that of the stack with no layer, for an unknown cause. So the zero of these shifts is unsure by about that much, and those from the blank were mostly more negative than the measured ones.", "threshold_shift_of_all_cells_V": {"mean": -0.876, "standard_error": 0.071, "cells": 128, "mean_from_the_stack_with_no_layer": -0.611}, "r2SCAN": {"vacuum_step_hafnia_less_silica_eV": -1.107, "slab_gap_eV": 3.296, "highest_filled_state_shares": {"O": 0.76, "Si": 0.02, "Hf": 0.03, "Pb": 0.2}, "lowest_empty_state_shares": {"O": 0.39, "Si": 0.03, "Hf": 0.01, "Pb": 0.57}, "threshold_shift_V": -0.583, "largest_force_left_eV_per_angstrom": 0.08, "dopants": {"Pb": {"effective_coordination_number": 3.73, "oxygen_bond_angstrom": 2.369, "share_of_its_oxygens_on_Si": 0.6, "share_of_its_oxygens_on_Hf": 0.48}}, "Si_O_Si_bridges": 42, "oxygens_on_one_Si": 12, "O_O_bonds": 0}, "structure_from_the_learned_potentials": {"cell_angstrom": [10.5, 10.5, 30.0], "elements": "O O O O O O O O O Si O O Si Si O Si Si Si O O O O O O O Si O O O O O Si O O O O O O O O O O Si Si Si O Si O O O Si O O O Si Si O O Si Si Si O Si O Si Si O O Si O Si Si O Hf O O O O O O O Hf Hf O O O Hf Hf O Hf O O O Hf Hf O Hf O O O Hf O O O O O O Hf O O O O Hf O O Hf O Hf Hf O O O O Hf O Hf O O O O O Hf O Hf Hf O Hf Hf O Hf O Hf O O Pb O Pb O Pb O Pb O O Pb Pb Pb O O O Pb", "tags": "1001000100101011101011011101100011011110001100100000001011101111101100002221211212211121211222111111121212112122211111221221121112222212212221221111111111111111", "positions_angstrom": [[1.818, 0.665, 14.424], [7.977, 2.748, 7.019], [0.426, 9.484, 7.601], [5.147, 6.935, 12.538], [2.584, 2.646, 5.891], [4.185, 0.449, 6.352], [9.515, 9.741, 5.414], [1.608, 5.98, 9.975], [2.039, 4.202, 7.917], [7.746, 1.691, 8.214], [0.102, 9.853, 12.522], [6.371, 1.012, 7.757], [3.225, 1.865, 9.251], [0.568, 9.525, 5.974], [3.447, 8.321, 15.847], [5.078, 4.352, 9.423], [1.555, 6.132, 11.569], [9.56, 9.828, 8.389], [6.343, 9.963, 10.395], [1.297, 8.131, 5.477], [8.608, 6.178, 10.223], [3.959, 0.544, 9.891], [8.597, 4.931, 5.777], [8.596, 8.174, 11.966], [7.386, 1.91, 9.849], [3.001, 1.802, 14.353], [0.085, 3.268, 6.389], [7.994, 5.742, 12.739], [5.05, 4.228, 11.008], [8.351, 9.051, 7.633], [9.152, 0.88, 8.218], [5.559, 10.349, 7.01], [4.441, 1.009, 14.376], [0.049, 6.486, 12.042], [2.138, 6.81, 7.653], [2.538, 7.358, 12.155], [9.738, 9.408, 9.938], [5.926, 1.17, 12.2], [3.014, 2.568, 12.946], [9.245, 4.48, 8.361], [2.243, 1.184, 8.043], [7.773, 6.522, 7.728], [1.905, 3.101, 11.877], [4.664, 8.016, 16.854], [9.147, 3.828, 6.853], [1.614, 5.299, 5.594], [5.298, 0.119, 13.327], [8.038, 7.598, 5.391], [1.598, 0.23, 5.641], [6.657, 4.666, 8.988], [1.607, 3.85, 6.399], [4.051, 5.562, 8.911], [10.165, 6.702, 6.757], [6.602, 9.758, 5.87], [6.998, 0.811, 11.001], [1.216, 6.734, 6.318], [4.212, 9.43, 12.802], [8.352, 8.198, 16.066], [4.872, 9.712, 9.744], [2.69, 1.112, 6.474], [8.933, 6.56, 11.75], [2.325, 2.602, 10.384], [9.389, 9.545, 11.515], [4.195, 8.416, 10.426], [4.089, 7.97, 11.968], [8.066, 5.465, 8.909], [4.41, 2.937, 8.814], [8.389, 0.34, 11.715], [8.619, 6.443, 6.355], [5.19, 9.317, 8.242], [2.451, 5.576, 8.665], [8.099, 9.102, 6.021], [5.539, 3.948, 22.791], [4.069, 7.449, 24.179], [2.774, 2.202, 24.554], [6.991, 3.888, 18.934], [5.216, 9.199, 24.604], [6.95, 5.713, 20.974], [2.957, 2.688, 15.7], [8.069, 3.95, 22.601], [9.667, 1.532, 20.048], [6.656, 5.699, 23.082], [1.405, 2.202, 23.079], [1.669, 4.101, 18.79], [9.556, 3.996, 19.022], [1.575, 7.176, 18.944], [1.406, 9.201, 23.076], [8.229, 3.343, 17.391], [10.467, 2.199, 24.605], [2.989, 0.503, 20.485], [6.894, 7.658, 18.895], [2.775, 9.204, 24.551], [2.773, 5.705, 24.552], [4.069, 0.449, 24.181], [8.124, 4.156, 20.574], [1.702, 2.254, 20.855], [3.161, 3.922, 20.422], [7.075, 2.234, 20.912], [0.439, 2.592, 12.229], [4.154, 7.92, 18.432], [5.624, 9.244, 19.303], [2.819, 7.451, 22.594], [4.465, 0.494, 18.946], [5.214, 5.698, 24.604], [4.197, 3.369, 18.557], [8.024, 5.702, 24.558], [7.007, 0.344, 19.025], [5.758, 2.191, 19.185], [0.289, 3.951, 22.792], [6.885, 9.128, 20.995], [0.29, 7.451, 22.791], [10.468, 9.2, 24.604], [9.32, 7.45, 24.184], [9.341, 9.099, 20.314], [4.321, 2.236, 20.765], [7.726, 6.807, 17.22], [6.632, 2.16, 17.132], [0.338, 5.65, 19.439], [4.068, 3.948, 24.182], [8.069, 0.45, 22.599], [9.471, 5.754, 20.911], [8.025, 2.202, 24.559], [8.071, 7.449, 22.6], [0.506, 2.32, 18.878], [1.642, 5.635, 20.993], [6.657, 2.201, 23.084], [4.066, 5.696, 20.297], [4.182, 9.142, 20.695], [1.677, 9.319, 20.785], [2.819, 0.451, 22.595], [5.541, 0.451, 22.792], [9.322, 0.449, 24.183], [0.29, 0.45, 22.788], [1.404, 5.702, 23.078], [3.05, 7.388, 20.372], [5.216, 2.199, 24.609], [6.657, 9.2, 23.081], [8.271, 0.304, 20.572], [5.543, 7.449, 22.791], [9.319, 3.95, 24.185], [8.025, 9.203, 24.557], [8.191, 7.385, 20.466], [2.817, 3.951, 22.597], [10.466, 5.701, 24.606], [3.393, 0.427, 16.955], [1.85, 0.795, 18.695], [1.785, 8.845, 14.215], [2.036, 4.715, 12.142], [6.986, 7.658, 14.102], [6.516, 9.948, 14.124], [7.468, 0.001, 16.309], [9.291, 6.831, 18.62], [9.88, 2.168, 17.203], [0.436, 9.122, 18.743], [5.815, 4.731, 12.889], [3.373, 4.538, 16.966], [8.144, 5.022, 16.425], [5.711, 6.831, 16.445], [5.589, 9.402, 17.06], [10.116, 1.286, 13.682]]}, "structure_after_r2SCAN": {"cell_angstrom": [10.5, 10.5, 30.0], "elements": "O O O O O O O O O Si O O Si Si O Si Si Si O O O O O O O Si O O O O O Si O O O O O O O O O O Si Si Si O Si O O O Si O O O Si Si O O Si Si Si O Si O Si Si O O Si O Si Si O Hf O O O O O O O Hf Hf O O O Hf Hf O Hf O O O Hf Hf O Hf O O O Hf O O O O O O Hf O O O O Hf O O Hf O Hf Hf O O O O Hf O Hf O O O O O Hf O Hf Hf O Hf Hf O Hf O Hf O O Pb O Pb O Pb O Pb O O Pb Pb Pb O O O Pb", "tags": "1001000100101011101011011101100011011110001100100000001011101111101100002221211212211121211222111111121212112122211111221221121112222212212221221111111111111111", "positions_angstrom": [[1.846, 0.694, 14.456], [7.977, 2.748, 7.019], [0.426, 9.484, 7.601], [5.159, 6.942, 12.566], [2.584, 2.646, 5.891], [4.185, 0.449, 6.352], [9.515, 9.741, 5.414], [1.608, 5.953, 9.978], [2.039, 4.202, 7.917], [7.746, 1.691, 8.214], [0.134, 9.879, 12.51], [6.371, 1.012, 7.757], [3.239, 1.859, 9.254], [0.568, 9.525, 5.974], [3.338, 8.368, 15.957], [5.077, 4.35, 9.416], [1.579, 6.11, 11.573], [9.56, 9.828, 8.389], [6.362, 9.948, 10.389], [1.297, 8.131, 5.477], [8.608, 6.176, 10.226], [3.981, 0.543, 9.889], [8.597, 4.931, 5.777], [8.653, 8.158, 11.992], [7.384, 1.897, 9.856], [3.054, 1.809, 14.392], [0.085, 3.268, 6.389], [8.007, 5.72, 12.743], [5.052, 4.227, 11.001], [8.351, 9.051, 7.633], [9.152, 0.88, 8.218], [5.559, 10.349, 7.01], [4.473, 0.978, 14.422], [0.066, 6.42, 12.046], [2.138, 6.81, 7.653], [2.551, 7.345, 12.14], [9.737, 9.403, 9.937], [5.938, 1.13, 12.222], [3.069, 2.551, 12.968], [9.245, 4.48, 8.361], [2.243, 1.184, 8.043], [7.773, 6.522, 7.728], [1.964, 3.098, 11.9], [4.538, 8.02, 16.974], [9.147, 3.828, 6.853], [1.614, 5.299, 5.594], [5.316, 0.088, 13.363], [8.038, 7.598, 5.391], [1.598, 0.23, 5.641], [6.657, 4.666, 8.988], [1.607, 3.85, 6.399], [4.051, 5.562, 8.911], [10.165, 6.702, 6.757], [6.602, 9.758, 5.87], [7.008, 0.791, 11.012], [1.216, 6.734, 6.318], [4.205, 9.415, 12.837], [8.214, 8.148, 16.212], [4.886, 9.708, 9.748], [2.69, 1.112, 6.474], [8.95, 6.538, 11.758], [2.358, 2.59, 10.402], [9.413, 9.542, 11.523], [4.218, 8.417, 10.445], [4.095, 7.963, 11.983], [8.066, 5.465, 8.909], [4.412, 2.936, 8.802], [8.399, 0.325, 11.724], [8.619, 6.443, 6.355], [5.19, 9.317, 8.242], [2.451, 5.576, 8.665], [8.099, 9.102, 6.021], [5.386, 3.931, 22.944], [3.917, 7.432, 24.331], [2.621, 2.185, 24.706], [6.845, 3.874, 19.083], [5.063, 9.181, 24.757], [6.786, 5.7, 21.122], [3.01, 2.708, 15.728], [7.916, 3.933, 22.754], [9.555, 1.392, 20.123], [6.503, 5.681, 23.235], [1.252, 2.184, 23.231], [1.524, 4.088, 18.915], [9.415, 3.929, 19.226], [1.404, 7.167, 19.111], [1.254, 9.183, 23.229], [8.103, 3.325, 17.552], [10.314, 2.181, 24.758], [2.844, 0.481, 20.627], [6.744, 7.641, 19.03], [2.622, 9.186, 24.704], [2.62, 5.687, 24.705], [3.916, 0.431, 24.334], [7.96, 4.152, 20.734], [1.545, 2.25, 20.99], [3.004, 3.904, 20.566], [6.943, 2.205, 21.053], [0.484, 2.636, 12.258], [4.005, 7.91, 18.543], [5.477, 9.22, 19.44], [2.667, 7.433, 22.747], [4.325, 0.476, 19.097], [5.061, 5.681, 24.757], [4.051, 3.332, 18.688], [7.871, 5.684, 24.71], [6.864, 0.312, 19.163], [5.622, 2.169, 19.328], [0.136, 3.934, 22.945], [6.719, 9.107, 21.141], [0.138, 7.434, 22.944], [10.315, 9.183, 24.757], [9.167, 7.433, 24.337], [9.18, 9.057, 20.48], [4.175, 2.228, 20.913], [7.572, 6.774, 17.366], [6.518, 2.135, 17.283], [0.183, 5.62, 19.592], [3.915, 3.931, 24.335], [7.917, 0.433, 22.752], [9.317, 5.742, 21.067], [7.873, 2.185, 24.712], [7.918, 7.432, 22.752], [0.373, 2.288, 19.008], [1.485, 5.601, 21.141], [6.504, 2.183, 23.237], [3.906, 5.681, 20.43], [4.022, 9.115, 20.827], [1.517, 9.319, 20.932], [2.666, 0.433, 22.748], [5.388, 0.433, 22.944], [9.169, 0.432, 24.335], [0.138, 0.433, 22.94], [1.252, 5.685, 23.231], [2.894, 7.366, 20.516], [5.063, 2.182, 24.761], [6.504, 9.183, 23.234], [8.11, 0.271, 20.726], [5.39, 7.432, 22.943], [9.166, 3.932, 24.338], [7.872, 9.185, 24.709], [8.03, 7.361, 20.613], [2.664, 3.933, 22.75], [10.314, 5.683, 24.759], [3.29, 0.457, 17.066], [1.725, 0.767, 18.823], [1.836, 8.888, 14.217], [2.123, 4.714, 12.147], [7.014, 7.639, 14.178], [6.523, 9.896, 14.155], [7.354, -0.016, 16.46], [9.129, 6.78, 18.765], [9.758, 2.174, 17.329], [0.269, 9.123, 18.904], [5.819, 4.739, 12.884], [3.274, 4.537, 17.095], [8.015, 4.99, 16.568], [5.574, 6.827, 16.563], [5.457, 9.407, 17.194], [10.154, 1.304, 13.686]]}, "run_times": ["melt and quench of 2 cells with the learned potential PET-MAD, 64 runs (160 atoms): 1,930 to 5,071 s each on 4 vCPUs (AMD EPYC, Intel Xeon).", "r²SCAN relaxation, 128 runs (160 atoms): 90 to 915 s each on 16 vCPUs (AMD EPYC, Intel Xeon).", "HSE06 single point, 4 runs (160 atoms): 415 to 471 s each on 16 vCPUs (AMD EPYC)."]}